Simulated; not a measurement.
{"formula": "OsOCl2", "space_group": "Immm", "property": "a calculation that gave no result", "of": {"calculation": "a fit to the energies of spin orders", "settings": {"transition": "Néel"}}, "method": {"name": "a fit to the energies of spin orders, for the crystal as relaxed in r²SCAN+rVV10", "program": "The DFT code for the ground state"}, "notes": ["The remaining notes are on the crystal's structure and ground state.", "Without a U, the gap in r²SCAN+rVV10 of a compound with moments on an open d shell can be several times too narrow.", "r²SCAN+rVV10 can choose the wrong magnetic order, or give one to a crystal that really has none."], "caution": "The crystal's structure or ground state is in some doubt; see the notes after the results.", "structure": {"cell": {"a": 3.59, "b": 3.694, "c": 10.991}, "sites": [["Os", "2a", 0, 0, 0], ["O", "2d", 0.5, 0, 0.5], ["Cl", "4j", 0.5, 0, 0.1435]], "relaxed_in": "r²SCAN+rVV10", "starting_structure": "a calculated one from the Materials Project"}, "ground_state": {"method": "r²SCAN+rVV10", "program": "dft", "energy_above_hull_meV_per_atom": 0, "magnetic_order": "antiferromagnetic"}, "notes_on_the_results": {"notes": ["The calculation in r²SCAN+rVV10 gave no ordering temperature. The couplings were to be fitted to the energies of collinear orders. 18 runs were made, in cells of up to 16 atoms, of which 15 are left out, for moments that changed their sizes or directions. The k-meshes have 72 to 128 points. That leaves too few to fix the couplings, so there are no values. Spins that turn over or change size with their order don't follow a Heisenberg model.", "The remaining notes are on the crystal's structure and ground state.", "The ground state leaves out spin–orbit coupling, which is strong on Os, and can change or remove the moments, and with them the order and any gap.", "By the formula's charges, its Os has four 5d electrons, and in an octahedron spin–orbit coupling usually leaves such an ion with no moment (J = 0). So the real crystal may well have no moments on Os, and no order of them. In our tests K₂OsBr₆ and Ba₂YIrO₆ kept their moments even with the coupling, though both are really non-magnetic (Warzanowski et al., doi:10.1103/PhysRevB.108.125120, 2023; and Hammerath et al., arXiv:1707.06027, 2017)."]}, "run_times": {"this_calculation": ["r²SCAN+rVV10 single point, 14 runs (8 atoms, spin-polarised): from 10 s (128 k-points) to 16 s (120 k-points) on 4 vCPUs (AMD EPYC), summing to 2.9 min.", "r²SCAN+rVV10 single point, 19 runs (16 atoms, spin-polarised): from 7 s (75 k-points) to 16 s (72 k-points) on 16 vCPUs (AMD EPYC), summing to 3.0 min.", "Together these used 59 vCPU-minutes."]}}